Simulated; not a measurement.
{"formula": "Cr3GaC", "space_group": "Cmcm", "property": "electric field gradients and quadrupole couplings", "method": {"name": "r²SCAN", "program": "dft", "known_error": "In our tests on 74 crystals, none a known magnet or with a U, 83 quadrupole couplings lay typically 10% from the measured ones, but small ones can be far off, and in four salts with nearly degenerate d orbitals Fe's Mössbauer splittings were mostly 1.6 to 3 times too large."}, "notes": ["The gradients are for atoms at rest. Vzz is the tensor's principal value of largest size. A coupling is the size of eQVzz/h, for the isotope's tabulated quadrupole moment Q (Stone, IAEA, INDC(NDS)-0833, 2021). A site's number counts its element's sites in the structure's order.", "The gradients are those of the magnetic state, whose order, uneven filling of the orbitals or slight distortion can give a site a gradient or an asymmetry that the structure's symmetry forbids. Where it makes a site's atoms differ, the largest is given. An NQR line leaves out the hyperfine field of that order, which would split it.", "The remaining notes are on the crystal's structure and ground state.", "r²SCAN puts the magnetic metals Cr, Fe and Co too low in energy beside many of their compounds, so one that has been made can seem unstable, most of all where that element is among its competing phases.", "r²SCAN can give a metal moments that are too large, or that the real one lacks, and can choose the wrong order."], "caution": "Some of these results are doubtful; see the notes after them.", "structure": {"cell": {"a": 2.848, "b": 10.175, "c": 8.175}, "sites": [["Cr", "4c", 0, 0.0213, 0.25], ["Cr", "8f", 0, 0.3698, 0.0305], ["Ga", "4c", 0, 0.7448, 0.25], ["C", "4a", 0, 0, 0]], "relaxed_in": "r²SCAN", "starting_structure": "a calculated one from the Alexandria database"}, "values": {"sites": {"Cr1": {"Vzz_1e21_V_per_m2": -4.51, "asymmetry": 0.58, "isotope": "53Cr", "quadrupole_coupling_size_MHz": 16.4, "highest_NQR_line_MHz": 8.62}, "Cr2": {"Vzz_1e21_V_per_m2": -3.56, "asymmetry": 0.87, "isotope": "53Cr", "quadrupole_coupling_size_MHz": 12.9, "highest_NQR_line_MHz": 7.23}, "Ga": {"Vzz_1e21_V_per_m2": 7.31, "asymmetry": 0.52, "Vzz_axis": "along a (towards a neighbouring Ga)", "isotope": "69Ga", "quadrupole_coupling_size_MHz": 30.2, "highest_NQR_line_MHz": 15.8}, "C": {"Vzz_1e21_V_per_m2": 0.77, "asymmetry": 0.56}}}, "ground_state": {"method": "r²SCAN", "program": "dft", "energy_above_hull_meV_per_atom": 50, "magnetic_order": "antiferromagnetic"}, "notes_on_the_results": {"notes": ["By Löwdin's projections, Ga's p orbital along the axis of Vzz holds 0.71 electrons, and the two across it 0.92 each on average. These counts move charge from anions to cations, so they compare only between sites with like neighbours, and to about 0.03 electron. In our tests such counts followed large changes of a gradient, but not always those of about 10%.", "At Cr1, Cr2 and C, a coarser mesh of k-points may change the gradient by up to a quarter, or by 0.04 × 10²¹ V/m² where it is small.", "Where the asymmetry is near 1, Vzz's sign and axis say little."]}, "run_times": {"this_property": ["r²SCAN single point with electric field gradients, 2 runs (20 atoms, spin-polarised): 62 s (360 k-points) and 2.2 min (840 k-points) on 16 vCPUs (AMD EPYC).", "r²SCAN single point (20 atoms, 360 k-points, spin-polarised): 74 s on 16 vCPUs (AMD EPYC).", "Together these used 71 vCPU-minutes."]}}